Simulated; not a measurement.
{"formula": "Ba2Cu6GaSi", "space_group": "R-3m", "property": "optical response and colour of a metal", "method": {"name": "r²SCAN", "program": "dft", "known_error": "In our tests on 21 metals, its reflectance near 633 nm missed the measured one by 4 percentage points in the median, but by 19 to 28 in copper, TiN and AuAl₂, and in an earlier test by 38 in VN."}, "notes": ["The spectrum is that of independent particles, without local fields or spin–orbit coupling. The free electrons' damping isn't calculated, but taken as 0.1 eV. The transitions between bands are smeared by 0.1 eV, and their lifetimes, which would smooth peaks and dips, are left out.", "A reflectance is a flat surface's at normal incidence, and the colour is that of its mirror reflection in daylight. They and ε are means over polarisations. The film is free-standing and has that mean ε, and the sunlight is AM1.5G. The sphere is far smaller than the wavelength, and a value for a range is a mean over photon energy.", "r²SCAN puts the filled d bands of Cu too high, so any transitions from them begin too low, in a true metal by some tenths of an eV.", "The lowest plasmon is taken as the first energy at which ε₁ rises through zero with an ε₂ under 2, or under 5 if that zero is sharp. The strongest peak of energy loss can lie far higher. Over 8 eV ε₁ often grazes zero, so the plasmon can be many eV wide, and another zero could have counted. Its energy hasn't been tested against measurement."], "values": {"unscreened_plasma_energy_of_free_electrons_eV": 3.32, "least_unscreened_plasma_energy_over_polarisations_eV": 2.47, "polarisation_of_plasmon_and_onset": "across c", "lowest_plasmon_eV": 11.16, "interband_onset_eV": null, "reflectance_percent": {"450 nm": 47, "550 nm": 52, "633 nm": 57, "650 nm": 59}, "permittivity_at_633_nm": {"ε1": -5.7, "ε2": 12}, "interband_ε2": {"0.5 eV": 70, "0.75 eV": 54, "1 eV": 31, "1.25 eV": 23, "1.5 eV": 22, "2 eV": 12, "3 eV": 8.7, "5 eV": 5.4}, "plasmonic_quality_−ε1/ε2_at_633_nm": 0.45, "colour_CIELAB": {"L*": 77, "a*": 2, "b*": 6, "C*": 6}, "sunlight_absorbed_by_an_opaque_piece_percent": 41, "daylight_through_a_10_nm_film_percent": 36, "width_of_hyperbolic_range_eV": 0.0, "absorption_of_a_small_sphere_in_water_um2_per_um3": {"400 to 700 nm": 25, "700 to 1350 nm": 6.0}, "mean_interband_ε2_from_800_to_2500_nm": 38}, "structure": {"cell": {"a": 6.276, "c": 17.039}, "sites": [["Ba", "6c", 0, 0, 0.2932], ["Cu", "18h", 0.1319, 0.8681, 0.1216], ["Ga", "3a", 0, 0, 0], ["Si", "3b", 0, 0, 0.5]], "relaxed_in": "r²SCAN", "starting_structure": "a calculated one from the Alexandria database"}, "ground_state": {"method": "r²SCAN", "program": "dft", "energy_above_hull_meV_per_atom": 57, "magnetic_order": "none"}, "notes_on_the_results": {"notes": ["The free electrons' plasma energy is 3.32 eV (3.7 across c and 2.5 along c). The plasmon is given for light polarised across c, where the crystal conducts best. With the transitions between bands, the lowest plasmon lies at 11.16 eV, where that polarisation's ε₁ rises through zero and ε₂, with the free electrons' part, is 0.98.", "For light polarised across c, the ε₂ of the transitions between bands is already over 1 at 0.3 eV, the lowest energy that is looked at, so no onset is given. A clear window, in which it stays under 1 just above the plasmon, is looked for only where the plasmon lies under 5 eV.", "At 633 nm, depending on the polarisation, it reflects 55% across c and 61% along c, a contrast of 5 points by the unrounded values.", "The absorption of a small sphere of it in water has no strong, clear peak between 0.5 and 5 eV, but rises to 76 μm² per μm³ by 5 eV. The sphere's plasmon needs ε₁ near −3.5 and a small ε₂.", "From 4.59 eV to 5.20 eV, ε₁ is negative for one polarisation and positive for another, and that is the widest of several such stretches. But to count as hyperbolic it has to be larger in size than ε₂ in both, and no such range is 0.05 eV wide. Within that stretch it comes nearest at 4.88 eV, where ε is −0.95 + 5.0i across c and 0.74 + 5.9i along c."]}, "run_times": {"this_property": ["r²SCAN single point with independent-particle optics (10 atoms, 7×7×7 k-mesh, 145 bands, k·p interpolation between the k-points): 79 s on 4 vCPUs (AMD EPYC)."]}}